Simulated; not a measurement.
{"formula": "Sc3In", "space_group": "P6_3/mmc", "property": "optical response and colour of a metal", "method": {"name": "r²SCAN", "program": "dft", "known_error": "In our tests on 21 metals, its reflectance near 633 nm missed the measured one by 4 percentage points in the median, but by 19 to 28 in copper, TiN and AuAl₂, and in an earlier test by 38 in VN."}, "notes": ["The spectrum is that of independent particles, without local fields or spin–orbit coupling. The free electrons' damping isn't calculated, but taken as 0.1 eV. The transitions between bands are smeared by 0.1 eV, and their lifetimes, which would smooth peaks and dips, are left out.", "A reflectance is a flat surface's at normal incidence, and the colour is that of its mirror reflection in daylight. They and ε are means over polarisations. The film is free-standing and has that mean ε, and the sunlight is AM1.5G. The sphere is far smaller than the wavelength, and a value for a range is a mean over photon energy.", "These are the figures of the magnetic order that is given, and can change much with that order. The plasma energy and colour can be far off if the moments are false.", "The lowest plasmon is taken as the first energy at which ε₁ rises through zero with an ε₂ under 2, or under 5 if that zero is sharp. The strongest peak of energy loss can lie far higher. Over 8 eV ε₁ often grazes zero, so the plasmon can be many eV wide, and another zero could have counted. Its energy hasn't been tested against measurement.", "The remaining notes are on the crystal's structure and ground state.", "r²SCAN can give a metal moments that are too large, or that the real one lacks, and can choose the wrong order."], "caution": "The crystal's structure or ground state is in some doubt; see the notes after the results.", "structure": {"cell": {"a": 6.402, "c": 5.215}, "sites": [["Sc", "6h", 0.8307, 0.6614, 0.25], ["In", "2c", "1/3", "2/3", 0.25]], "relaxed_in": "r²SCAN", "starting_structure": "a measured one from the Crystallography Open Database"}, "values": {"unscreened_plasma_energy_of_free_electrons_eV": 2.38, "least_unscreened_plasma_energy_over_polarisations_eV": 2.29, "polarisation_of_plasmon_and_onset": "along c", "lowest_plasmon_eV": 12.92, "interband_onset_eV": null, "reflectance_percent": {"450 nm": 42, "550 nm": 49, "633 nm": 52, "650 nm": 54}, "permittivity_at_633_nm": {"ε1": -2.5, "ε2": 15}, "interband_ε2": {"0.5 eV": 31, "0.75 eV": 30, "1 eV": 29, "1.25 eV": 33, "1.5 eV": 24, "2 eV": 14, "3 eV": 11, "5 eV": 8.6}, "plasmonic_quality_−ε1/ε2_at_633_nm": 0.17, "colour_CIELAB": {"L*": 75, "a*": 2, "b*": 7, "C*": 7}, "sunlight_absorbed_by_an_opaque_piece_percent": 47, "daylight_through_a_10_nm_film_percent": 34, "width_of_hyperbolic_range_eV": 0.0, "absorption_of_a_small_sphere_in_water_um2_per_um3": {"400 to 700 nm": 20, "700 to 1350 nm": 5.2}, "mean_interband_ε2_from_800_to_2500_nm": 29}, "ground_state": {"method": "r²SCAN", "program": "dft", "energy_above_hull_meV_per_atom": 0, "magnetic_order": "ferromagnetic"}, "notes_on_the_results": {"notes": ["The free electrons' plasma energy is 2.38 eV (2.3 across c and 2.5 along c). The plasmon is given for light polarised along c, where the crystal conducts best. That polarisation's ε₁ first rises through zero at 0.57 eV, but with an ε₂ of 26 that is too damped to count as a plasmon. The lowest zero that is sharp, or has little loss, is the plasmon at 12.92 eV.", "Up to 8 eV, the mean ε₂ of the transitions between bands has local peaks of 34 at 1.2 eV and 9.4 at 5.2 eV. For light polarised along c, the ε₂ of the transitions between bands is already over 1 at 0.3 eV, the lowest energy that is looked at, so no onset is given. A clear window, in which it stays under 1 just above the plasmon, is looked for only where the plasmon lies under 5 eV.", "Between 0.5 and 5 eV, a small sphere of it in water absorbs with its most prominent peak at 4.22 eV, where its cross-section for each volume is 53 μm² per μm³ and ε is −0.23 + 6.6i for the polarisation that absorbs most. The sphere's plasmon needs ε₁ near −3.5 and a small ε₂.", "From 3.33 eV to 4.36 eV, ε₁ is negative for one polarisation and positive for another, and that is the widest of several such stretches. But to count as hyperbolic it has to be larger in size than ε₂ in both, and no such range is 0.05 eV wide. Within that stretch it comes nearest at 3.65 eV, where ε is −1.5 + 8.3i across c and 1.2 + 6.9i along c.", "The remaining notes are on the crystal's structure and ground state.", "Learned potentials relaxed some other structures of this formula and put them higher, and DFT didn't calculate them, so one may still be lower."]}, "run_times": {"this_property": ["r²SCAN single point with independent-particle optics (8 atoms, 640 k-points, 83 empty bands, spin-polarised): 26 min on 4 vCPUs (Intel Xeon)."]}}